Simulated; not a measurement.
{"formula": "Zr2RhCu", "space_group": "P2_1/m", "property": "Bader charges", "method": {"name": "r²SCAN, with Bader's analysis of the density", "program": "our DFT code", "known_error": "In our tests on over 100 crystals, our DFT code's and VASP's mean charges of an element differed by 0.01 e in the median, and by about 0.3 e at most, in perchlorates, where our DFT code's match a calculation with all the electrons."}, "notes": ["Sites are numbered by element in the order of the structure's list, and are given only where an element's atoms differ by 0.05 e or more.", "A Bader charge is not an oxidation state: in a salt it's usually smaller, and in an alloy it also counts how the atoms share the space.", "Our own script averages the atoms' charges, and gives any maximum of the density on a bond between two like atoms of a non-metal or metalloid to those atoms.", "Electrons between the atoms, as in an electride, count as an atom's unless the density has a maximum there."], "values": {"mean_charges_e": {"Zr": 1.51, "Rh": -1.9, "Cu": -1.12}, "charges_of_unlike_sites_e": {"Zr1": 1.48, "Zr2": 1.54}, "mean_basin_volumes_Å3": {"Zr": 14.7, "Rh": 24.0, "Cu": 18.1}}, "structure": {"cell": {"a": 5.281, "b": 4.224, "c": 6.646, "beta": 105.15}, "sites": [["Zr", "2e", 0.2122, 0.25, 0.4341], ["Zr", "2e", 0.2257, 0.25, 0.9423], ["Rh", "2e", 0.6756, 0.25, 0.7843], ["Cu", "2e", 0.6646, 0.25, 0.2923]], "relaxed_in": "r²SCAN", "starting_structure": "a calculated one from the Alexandria database"}, "ground_state": {"method": "r²SCAN", "program": "our DFT code", "energy_above_hull_meV_per_atom": 0, "magnetic_order": "none"}, "run_times": {"this_property": ["Our DFT code, r²SCAN single point with Bader charges (8 atoms, 616 k-points): 16 s on 16 vCPUs (AMD EPYC)."]}}